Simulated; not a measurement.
{"reaction": "SeMeF → SeMe + F", "what": "Loss of F from fluoro(methyl)selenium as a radical, in the gas", "ligands": {"Me": "methyl"}, "about": "Each species is calculated as one uncharged molecule in vacuum, in its lowest form found, whatever its form in a real solid, liquid or vapour. Molecules are chosen to fill series, and some have never been made.", "series": ["Loss of F from MMeF as a radical, in the gas", "Loss of X from SeMeX as a radical, in the gas", "Loss of F from SeFZ as a radical, in the gas"], "method": {"program": "The DFT code, in Gaussian basis sets, with all electrons and scalar relativity (X2C).", "structures": "Shapes, conformers and spins were searched with the learned potential OrbMol-v2. The lowest few of each spin were then relaxed in PBE0-D3(BJ), which also gave the harmonic vibrations. That used x2c-TZVPPall on C and H, and the energies' basis on other atoms.", "energies": "Single points on those structures, each with a search for lower electronic states, in x2c-TZVPPall (quadruple zeta from K on) with added diffuse functions, and with no counterpoise correction. Open shells are unrestricted, and so is a singlet where that lowers it. Each species has the spin that is lowest in ωB97M-V, which is the main method. ωB97M(2) is a double hybrid.", "CCSD(T)": "On restricted Hartree–Fock orbitals, in x2c-TZVPPall, plus MP2's change on going to x2c-QZVPPall with added diffuse functions. Hf to Hg instead have cc-pwCVTZ-PP and cc-pwCVQZ-PP, with core potentials. The valence is correlated, with any shells just under it, and the rest is frozen. It isn't extrapolated to a complete basis.", "thermal_terms": "An ideal gas at 1 bar, of rigid rotors with PBE0-D3(BJ)'s unscaled harmonic vibrations. The entropy of modes under about 100 cm⁻¹ is damped by Grimme's formula. Only one conformer counts, so entropies and free energies of floppy molecules are rough. All the methods share these terms, and the spin–orbit shift.", "charges_and_bond_orders": "Intrinsic charges and spin populations come from the DFT code's own form of intrinsic atomic orbitals, and bond orders are Wiberg–Mayer indices in similar orbitals.", "spin_orbit_coupling": "Only degenerate radicals' first-order lowering is counted, from their PBE0 orbitals, or for a free atom from the DFT code's built-in PBE atom."}, "check_against_measurements": "On 36 measured main-group bond enthalpies (nearly all to H, halogens or alkyls, and none of them to Ga or In), ωB97M-V is off by a mean of 10 kJ/mol (3.1%), and passes the marks that were set beforehand. Its changes between like molecules are 18% off, and 40 of the 40 clear ones have the right sign. The other methods' mean errors are PBE0-D3(BJ) 4.7% on 39, r²SCAN-D4 5.4% on 39, ωB97M(2) 3.3%, CCSD(T) 3.3% on 38. Cases that the two ωB97M functionals were probably fitted to don't count for those.", "check_of_the_search": "Of 139 random reactions that were searched again, with 2.5 times the effort and other random starts, 0 of 263 species and 2 of 32 saddles came out over 4 kJ/mol lower. The largest fall in a barrier was 41 kJ/mol (13%). The reaction enthalpies moved by a mean of 0.1 kJ/mol (0.04%). That leaves out 1 whose repeat hadn't ended.", "products_less_reactants": {"enthalpy_at_298_K_kJ_per_mol": {"ωB97M-V": 336.8, "PBE0-D3(BJ)": 329.5, "r²SCAN-D4": 335.9, "ωB97M(2)": 338.2, "CCSD(T)": 329.1}, "agreement": "The 5 values agree on its sign. They span 9 kJ/mol, or 3% of ωB97M-V's.", "its_parts_kJ_per_mol": {"ωB97M-V electronic energy": 354.9, "spin–orbit shift": -12.0, "PBE0-D3(BJ) zero-point energy": -9.8, "heating to 298 K": 3.6}, "PBE0-D3(BJ)_entropy_at_298_K_J_per_mol_K": 121, "ωB97M-V_Gibbs_energy_at_1_bar_kJ_per_mol": {"298 K": 301, "500 K": 276, "700 K": 251}, "D3(BJ)_dispersion's_part_of_PBE0's_value_kJ_per_mol": 1.8}, "the_broken_bond_in_PBE0-D3(BJ)": {"ligand": "F", "distances_Å": {"Se–F": 1.761}, "bond_order": 0.74, "relaxed_force_constant_N_per_m": 399, "ligand's_intrinsic_charge_e": -0.49, "ligand's_Bader_charge_e": -0.63, "electronic_energy_to_part_the_unrelaxed_fragments_kJ_per_mol": 348, "their_relaxation_afterwards_kJ_per_mol": {"the rest": 0, "the ligand": 0}}, "ceilings_on_the_rate": {"method": "A rough ceiling, as no path was searched: the equilibrium constant, times the rate at which the two products would rejoin if every collision of hard spheres 5 Å across did so, and at most kT/h. A barrier to rejoining, a change of spin or the need to line up makes the real rate lower, perhaps by powers of ten. It's the forward rate alone, in the high-pressure limit, so a small molecule at a reactor's pressure can be far slower, and a surface far faster. The rates aren't checked against measurements, and an error of 10 kJ/mol changes one 8-fold at 300 °C. The methods share their entropies, whose error can be tenfold too, and isn't in the spread.", "200 °C": {"log10_of_the_rate_per_s": {"ωB97M-V": -20.8, "PBE0-D3(BJ)": -20.0, "r²SCAN-D4": -20.7, "ωB97M(2)": -21.0, "CCSD(T)": -20.0}, "spread_across_methods_in_powers_of_ten": 1.0, "in_ωB97M-V": {"set_by": "the products' parting", "ΔH_kJ_per_mol": 338, "log10_of_the_prefactor_of_exp(−ΔH/RT)_per_s": 16.4}}, "300 °C": {"log10_of_the_rate_per_s": {"ωB97M-V": -14.4, "PBE0-D3(BJ)": -13.7, "r²SCAN-D4": -14.3, "ωB97M(2)": -14.5, "CCSD(T)": -13.7}, "spread_across_methods_in_powers_of_ten": 0.8, "in_ωB97M-V": {"set_by": "the products' parting", "ΔH_kJ_per_mol": 338, "log10_of_the_prefactor_of_exp(−ΔH/RT)_per_s": 16.4}}, "400 °C": {"log10_of_the_rate_per_s": {"ωB97M-V": -9.8, "PBE0-D3(BJ)": -9.3, "r²SCAN-D4": -9.8, "ωB97M(2)": -9.9, "CCSD(T)": -9.2}, "spread_across_methods_in_powers_of_ten": 0.7, "in_ωB97M-V": {"set_by": "the products' parting", "ΔH_kJ_per_mol": 338, "log10_of_the_prefactor_of_exp(−ΔH/RT)_per_s": 16.4}}}, "species": [{"species": "SeMeF", "name": "fluoro(methyl)selenium", "formula": "CH3FSe", "spin": "singlet", "starts_relaxed": {"by the learned potential": 24, "by DFT, until clearly higher": 3}, "in_PBE0-D3(BJ)": {"bonds_to_the_centre": [{"ligand": "Me", "count": 1, "distances_Å": {"Se–C": 1.92}, "bond_order": 1.02, "relaxed_force_constant_N_per_m": 270, "ligand's_intrinsic_charge_e": -0.05}, {"ligand": "F", "count": 1, "distances_Å": {"Se–F": 1.761}, "bond_order": 0.74, "relaxed_force_constant_N_per_m": 399, "ligand's_intrinsic_charge_e": -0.49}], "angles_degrees": {"C–Se–F": [96]}, "centre's_charge_e": {"intrinsic": 0.54, "Bader": 0.68}, "dipole_moment_D": 2.47, "highest_filled_level_eV": -6.56, "orbital_gap_eV": 4.91, "zero_point_energy_kJ_per_mol": 102.1, "entropy_at_298_K_J_per_mol_K": 292, "strongest_harmonic_infrared_bands_[cm⁻¹,km/mol]": [[666, 70], [893, 8], [918, 7], [1431, 6], [1466, 13]], "atoms_Å": "Se 0.000 0.000 0.000; C -0.203 0.610 -1.809; H -1.214 1.022 -1.858; H -0.116 -0.223 -2.502; H 0.520 1.392 -2.029; F 1.647 -0.595 -0.180"}}, {"species": "SeMe", "name": "methylselenium", "formula": "CH3Se", "spin": "doublet", "⟨S²⟩_in_ωB97M-V": 0.753, "starts_relaxed": {"by the learned potential": 16, "by DFT, until clearly higher": 3}, "in_PBE0-D3(BJ)": {"bonds_to_the_centre": [{"ligand": "Me", "count": 1, "distances_Å": {"Se–C": 1.932}, "bond_order": 1.06, "relaxed_force_constant_N_per_m": 264, "ligand's_intrinsic_charge_e": -0.04}], "centre's_charge_e": {"intrinsic": 0.04, "Bader": 0.06}, "centre's_intrinsic_spin_population": 0.99, "dipole_moment_D": 1.49, "highest_filled_level_eV": -6.3, "orbital_gap_eV": 2.54, "zero_point_energy_kJ_per_mol": 92.3, "entropy_at_298_K_J_per_mol_K": 254, "strongest_harmonic_infrared_bands_[cm⁻¹,km/mol]": [[520, 29], [1366, 6], [1459, 12], [3056, 5], [3144, 7]], "atoms_Å": "Se 0.000 0.000 0.000; C -0.362 -0.458 -1.841; H -1.317 -0.046 -2.160; H 0.434 0.002 -2.432; H -0.327 -1.535 -1.984"}}, {"species": "F", "name": "fluorine atom", "formula": "F", "smiles": "[F]", "spin": "doublet", "⟨S²⟩_in_ωB97M-V": 0.752}], "run_times": ["search over shapes, conformers and spins, with the learned potential OrbMol-v2, 2 runs (5 to 6 atoms): 17 to 28 s each on 4 vCPUs (AMD EPYC).", "PBE0-D3(BJ) relaxations and vibrations, in the DFT code, 3 runs (1 to 6 atoms): 4 to 108 s each on 4 vCPUs (AMD EPYC).", "single points in four functionals, with PBE0's charges and bond orders, in the DFT code, 3 runs (1 to 6 atoms): 3 to 54 s each on 4 vCPUs (AMD EPYC).", "CCSD(T) in a triple-zeta basis, and MP2 in a quadruple-zeta one, in the DFT code (6 atoms): 16 s on 8 vCPUs (AMD EPYC).", "CCSD(T) in a triple-zeta basis, and MP2 in a quadruple-zeta one, in the DFT code, 2 runs (1 to 5 atoms): 4 to 53 s each on 4 vCPUs (AMD EPYC).", "PBE0-D3(BJ) single points of the two unrelaxed fragments, in the DFT code (5 atoms): 10 s on 4 vCPUs (AMD EPYC)."]}